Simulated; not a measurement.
{"formula": "Ag2SeO3", "space_group": "P2_1/c", "property": "orbital make-up of the electronic states", "method": {"name": "r²SCAN, with Löwdin's projections of the states", "program": "our DFT code", "known_error": "In our tests on 61 crystals, our DFT code and VASP agreed within 0.05 eV on a centre and 1 point on a share nine times in ten, but another choice of orbitals often changes a share by 10 to 60% of itself, and typically moves a centre by 0.1 eV, or by 0.3 for an early metal's d and 0.7 for a metal's p."}, "notes": ["Our DFT code projects the states on free atoms' orbitals, made orthogonal by Löwdin's method, and our own script averages over energy, so counts and shares are approximate.", "A shell's centre is the mean energy of the middle 80% of its filled states, over all its element's atoms, and its marks are the means around their 10% and 90% points. Its count includes its share of the bonds, so a formally empty shell has one too.", "What a shell has below the lowest energy that is counted, as in the 2s bands of N, O and F, is left out, so its count can be short.", "Energies are from the valence-band top, and states are counted down to −12 eV. A shell may have gaps between its marks, so its centre is a mean and needn't be a level. Weight in a distant band can pull a mark far out, and the centre too.", "The shares of the highest filled and the lowest empty state are means over any states that are degenerate with them. Those within 0.3 eV can differ, since a flatter band nearby can outweigh that state.", "These states are calculated without spin–orbit coupling, which would split Se 4p.", "The remaining notes are on the crystal's structure and ground state.", "r²SCAN puts Cu's and Ag's filled d levels too high, so such a compound's gap is typically 0.8 to 1.5 eV too narrow, and can close."], "caution": "Some of these results are doubtful; see the notes after them.", "values": {"filled_shells": {"Ag 4d": {"electrons_per_atom": 9.9, "centre_eV": -1.78, "lower_mark_eV": -3.4, "upper_mark_eV": -0.7}, "Se 4p": {"electrons_per_atom": 2.2, "centre_eV": -5.42, "lower_mark_eV": -7.1, "upper_mark_eV": -1.7}, "O 2p": {"electrons_per_atom": 4.9, "centre_eV": -3.59, "lower_mark_eV": -6.6, "upper_mark_eV": -0.7}}, "shares_within_0.3_eV_of_the_valence_band_top_percent": {"Ag 4d": 53, "O 2p": 45, "Se 4p": 1, "the rest": 2}, "shares_within_0.3_eV_of_the_conduction_band_bottom_percent": {"O 2p": 16, "Se 4p": 9, "Ag 4d": 3, "the rest": 72}, "shares_of_the_highest_filled_state_percent": {"Ag 4d": 50, "O 2p": 48, "the rest": 2}, "shares_of_the_lowest_empty_state_percent": {"O 2p": 14, "Se 4p": 10, "Ag 4d": 3, "the rest": 73}}, "structure": {"cell": {"a": 4.823, "b": 10.358, "c": 6.982, "beta": 90.37}, "sites": [["Ag", "4e", 0.2227, 0.2493, 0.4034], ["Ag", "4e", 0.2303, 0.5846, 0.3729], ["Se", "4e", 0.2507, 0.5925, 0.8426], ["O", "4e", 0.1041, 0.1066, 0.6442], ["O", "4e", 0.273, 0.0344, 0.1869], ["O", "4e", 0.3118, 0.7188, 0.6885]], "relaxed_in": "r²SCAN", "starting_structure": "a measured one from the Crystallography Open Database"}, "ground_state": {"method": "r²SCAN", "program": "our DFT code", "energy_above_hull_meV_per_atom": 0, "magnetic_order": "none"}, "notes_on_the_results": {"notes": ["The rest of the states lies in shells that aren't named, such as most elements' outer s, or in no orbital, as between the atoms. At the conduction-band bottom it is so large that the named shells are a poor description. Most metals' empty p shells aren't projected on, so their neighbours' counts and shares take in part of that weight."]}, "run_times": {"this_property": ["Our DFT code, r²SCAN single point with density of states (24 atoms, 60 k-points, 576-point k-mesh for the density of states): 73 s on 16 vCPUs (AMD EPYC)."]}}